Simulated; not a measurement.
{"formula": "In2GeS", "space_group": "I-42d", "property": "spin–orbit splittings at the band edges", "method": {"name": "r²SCAN with spin–orbit coupling", "program": "dft", "known_error": "In our tests on 11 semiconductors with no atom heavier than tellurium, r²SCAN's split-off energies were typically 5% under the measured ones (in Carrier and Wei, arXiv:cond-mat/0403409), while its gaps are usually too narrow, and its spin splittings have had only one test against measurement (Sakano et al., arXiv:1205.3005)."}, "notes": ["The bands, and so the gap, were made self-consistent with spin–orbit coupling, with no atom moved.", "Coordinates of k are in the reciprocal axes of the conventional cell."], "caution": "Some of these results are doubtful; see the notes after them.", "structure": {"cell": {"a": 5.978, "c": 12.266}, "sites": [["In", "8d", 0.2424, 0.25, 0.125], ["Ge", "4a", 0, 0, 0], ["S", "4b", 0, 0, 0.5]], "relaxed_in": "r²SCAN+rVV10", "starting_structure": "a calculated one from the Alexandria database"}, "values": {"r²SCAN_gap_without_the_coupling_eV": 0.41, "r²SCAN_gap_with_the_coupling_eV": 0.39, "valence_top_at": "near k = (0.06, 0, 0)", "conduction_bottom_at": "Γ", "valence_split_off_energy_eV": 0.13, "valence_spin_splitting_meV": 43, "valence_spin_splitting_coefficient_α_eV_Å": 0.3, "conduction_spin_splitting_meV": 0, "conduction_spin_splitting_coefficient_α_eV_Å": 0.28}, "ground_state": {"method": "r²SCAN+rVV10", "program": "dft", "energy_above_hull_meV_per_atom": 33, "magnetic_order": "none"}, "notes_on_the_results": {"notes": ["r²SCAN's gap with the coupling, 0.39 eV, is well under HSE06's with spin–orbit coupling, 0.67, which can make the spin splittings many times too large.", "Without the coupling, the valence edge at Γ has three levels within 78 meV. With it, the second pair of levels there lies 48 meV lower than the first, and the third 164 meV lower. That fits one threefold level which the crystal field has split, with a split-off energy of 128 meV, though the levels' orbitals weren't examined.", "Without the coupling, the conduction edge isn't a threefold level that lies clear of the other bands, so it gets no split-off energy.", "Spins at the valence edge: the band's two branches lie 43 meV apart. The edge lies 0.066 Å⁻¹ from Γ, where time reversal makes them meet, and 11 meV higher than the band there. Near Γ they part by 2αk, with a linear coefficient α of 0.30 eV Å across [0 0 1] and next to nothing along it. The spins turn the opposite way to k as k goes round the point, in Dresselhaus's pattern. Their component along any one axis makes up at most 50% of their squared length, with each direction of k weighted by its splitting squared.", "Spins at the conduction edge: the band's two branches lie within 1 meV of each other. Near Γ they part by 2αk, with a linear coefficient α of 0.28 eV Å across [0 0 1] and next to nothing along it. The spins turn the opposite way to k as k goes round the point, in Dresselhaus's pattern. Their component along any one axis makes up at most 50% of their squared length, with each direction of k weighted by its splitting squared.", "The remaining notes are on the crystal's structure and ground state.", "In r²SCAN+rVV10, a gap as narrow as this crystal's is often half the real one, or less."]}, "run_times": {"this_property": ["r²SCAN single point, 2 runs (8 atoms): 9 s (75 k-points) and 21 s (200 k-points) on 4 vCPUs (Intel Xeon).", "r²SCAN single point with band energies, 2 runs (8 atoms, 147 k-points): 16 s (bands at 10 k-points) and 39 s (bands at 70 k-points) on 4 vCPUs (Intel Xeon).", "r²SCAN+SOC single point with band energies (8 atoms, 75 k-points, with a search for the band edges): 88 s on 16 vCPUs (AMD EPYC).", "Together these used 29 vCPU-minutes."]}}